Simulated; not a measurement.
{"formula": "Ti2Si2AsSe", "space_group": "P4mm", "property": "electric field gradients and quadrupole couplings", "method": {"name": "r²SCAN", "program": "dft", "known_error": "In our tests on 74 crystals, 83 quadrupole couplings of various elements lay typically 10% from the measured ones, and within 25% four times in five, though small ones can be far off."}, "notes": ["The gradients are for atoms at rest. Vzz is the tensor's principal value of largest size. A coupling is the size of eQVzz/h, for the isotope's tabulated quadrupole moment Q (Stone, IAEA, INDC(NDS)-0833, 2021). A site's number counts its element's sites in the structure's order."], "caution": "Some of these results are doubtful; see the notes after them.", "values": {"sites": {"Ti1": {"Vzz_1e21_V_per_m2": -2.14, "asymmetry": 0.0, "isotope": "49Ti", "quadrupole_coupling_size_MHz": 12.8, "highest_NQR_line_MHz": 2.73}, "Ti2": {"Vzz_1e21_V_per_m2": 0.69, "asymmetry": 0.0, "isotope": "49Ti", "quadrupole_coupling_size_MHz": 4.12, "highest_NQR_line_MHz": 0.882}, "Si": {"Vzz_1e21_V_per_m2": -3.64, "asymmetry": 0.08}, "As": {"Vzz_1e21_V_per_m2": 8.42, "asymmetry": 0.0, "Vzz_axis": "along c (towards a neighbouring Ti)", "isotope": "75As", "quadrupole_coupling_size_MHz": 63.3, "highest_NQR_line_MHz": 31.7}, "Se": {"Vzz_1e21_V_per_m2": 1.98, "asymmetry": 0.0}}}, "structure": {"cell": {"a": 3.483, "c": 7.874}, "sites": [["Ti", "1a", 0, 0, 0], ["Ti", "1b", 0.5, 0.5, 0.4815], ["Si", "2c", 0.5, 0, 0.7409], ["As", "1a", 0, 0, 0.37], ["Se", "1b", 0.5, 0.5, 0.1249]], "relaxed_in": "r²SCAN", "starting_structure": "a calculated one from the Open Quantum Materials Database"}, "ground_state": {"method": "r²SCAN", "program": "dft", "energy_above_hull_meV_per_atom": 43, "magnetic_order": "none"}, "notes_on_the_results": {"notes": ["By Löwdin's projections, As's p orbital along the axis of Vzz holds 1.18 electrons, and the two across it 1.24 each on average. These counts move charge from anions to cations, so they compare only between sites with like neighbours, and to about 0.03 electron. In our tests an imbalance of under 0.2 electron followed the gradient poorly.", "At Ti1, Ti2, Si and Se, a coarser mesh of k-points may change the gradient by up to a quarter, or by 0.04 × 10²¹ V/m² where it is small."]}, "run_times": {"this_property": ["r²SCAN single point with electric field gradients (6 atoms, 4,046 k-points): 14 s on 16 vCPUs (AMD EPYC).", "r²SCAN single point with electric field gradients (6 atoms, 1,960 k-points): 24 s on 4 vCPUs (AMD EPYC).", "r²SCAN single point (6 atoms, 968 k-points): 17 s on 4 vCPUs (AMD EPYC).", "Together these used 6.5 vCPU-minutes."]}}